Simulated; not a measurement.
{"formula": "CsPbI2Br", "space_group": "Pnma", "property": "relaxed structure and ground state", "method": {"name": "B3LYP", "program": "dft", "in_general": "The crystal is relaxed with density functional theory in a plane-wave PAW code, using B3LYP, a hybrid functional that was fitted to molecules, with a fifth of exact exchange, with spin. DFT starts from a learned potential's guess (PET-MAD or PET-OMat) where that lies near the starting structure, and from the starting structure too where the guess goes far. A few collinear magnetic orders are tried wherever a moment survives, and the relaxation keeps the starting symmetry unless such an order lowers it. All this is at 0 K, for perfectly ordered crystals, without zero-point energy, spin–orbit coupling, a Hubbard U or long-range dispersion forces. Here r²SCAN relaxes each crystal first and searches its magnetic orders. B3LYP then relaxes it again on a coarser k-mesh, and its energy is corrected to the usual mesh by the change that r²SCAN shows between the two. In HSE06, where we tested it, that leaves an error of about 2 meV per atom in an insulator, and up to 20 in a metal. Where both functionals give a crystal no moments and a gap of over 0.15 eV, and r²SCAN shows that the coarser mesh displaces its structure, that is corrected in the same way.", "caveats": ["Spin–orbit coupling, which is left out, may narrow this gap. In our tests on 186 insulators with lead, pooled over methods from PBE and r²SCAN to hybrids and G₀W₀, it took 0.3 eV off the gap in the median, and up to 1.4.", "The real perovskite has I and Br mixed. This is an ordered model of it."]}, "structure": {"cell": {"a": 9.241, "b": 11.974, "c": 8.915}, "sites": [["Cs", "4c", 0.0728, 0.25, 0.5093], ["Pb", "4a", 0, 0, 0], ["I", "8d", 0.2047, 0.5456, 0.7018], ["Br", "4c", 0.4762, 0.25, 0.5826]], "relaxed_in": "B3LYP", "starting_structure": "a guess, made by putting Br on a third of the I sites of the black orthorhombic CsPbI3 from the Crystallography Open Database", "before_relaxation": {"space_group": "Pnma", "cell": {"a": 8.708, "b": 12.264, "c": 8.427}, "sites": [["Cs", "4c", 0.0616, 0.25, 0.4799], ["Pb", "4a", 0, 0, 0], ["I", "8d", 0.1987, 0.5327, 0.6955], ["Br", "4c", 0.497, 0.25, 0.5646]]}}, "values": {"volume_Å3_per_atom": 49.32, "density_g_per_cm3": 4.54, "formation_energy_eV_per_atom": -1.303, "band_gap_eV": 3.0, "least_direct_gap_eV": 3.0, "magnetic_order": "none"}, "notes_on_the_results": {"notes": ["Relaxed CsPbI₂Br: space group Pnma, 20 atoms in the primitive cell, 49.32 Å³ per atom, 4.54 g/cm³", "Neighbours: Cs has 2 Br at 3.75 and 3.78 Å and 6 I (2 at 4.01, 2 at 4.12 and 2 at 4.21 Å). Pb has 2 Br at 3.09 Å and 4 I at 3.31 Å [PbBr₂I₄ octahedron]. I has 2 Pb at 3.31 Å (152° apart) and 3 Cs (1 at 4.01, 1 at 4.12 and 1 at 4.21 Å). Br has 2 Pb at 3.09 Å (151° apart) and 2 Cs at 3.75 and 3.78 Å.", "DFT ends in this structure both from the starting structure and from a learned potential's guess. Those two relaxations were in r²SCAN, from whose result B3LYP went on.", "Formation energy: −1.303 eV per atom, from bcc Cs (space group Im-3m), fcc Pb (space group Fm-3m), solid I₂ (space group Cmce) and solid Br₂ (space group Cmce).", "Magnetism: no moments.", "r²SCAN had relaxed the crystal to 46.01 Å³ per atom.", "Band gap (B3LYP): 3.00 eV, direct, at Γ. Spin–orbit coupling, which is left out, may narrow this gap. In our tests on 186 insulators with lead, pooled over methods from PBE and r²SCAN to hybrids and G₀W₀, it took 0.3 eV off the gap in the median, and up to 1.4. On this structure r²SCAN's gap is 2.33 eV, and direct."]}, "run_times": {"this_calculation": ["The learned potential PET-MAD, first guess at the structure, which DFT may not use (20 atoms): 11 s on 4 vCPUs (AMD EPYC).", "r²SCAN single point, 3 runs (20 atoms): from 14 s (8 k-points) to 28 s (18 k-points, spin-polarised) on 4 vCPUs (AMD EPYC), summing to 70 s.", "r²SCAN single point (20 atoms, 54 k-points): 23 s on 16 vCPUs (AMD EPYC).", "r²SCAN relaxation, 2 runs (20 atoms): 23 s (54 k-points, 3 steps) and 38 s (18 k-points, 5 steps) on 16 vCPUs (AMD EPYC).", "r²SCAN relaxation (20 atoms, 8 k-points, 5 steps): 30 s on 4 vCPUs (AMD EPYC).", "B3LYP relaxation (20 atoms, 8 k-points, 4 steps): 1.8 min on 32 vCPUs (AMD EPYC).", "r²SCAN single point with band energies (20 atoms, 12 k-points, bands at 47 k-points): 19 s on 16 vCPUs (AMD EPYC).", "r²SCAN single point with band energies (20 atoms, 12 k-points, bands at 4 k-points): 17 s on 4 vCPUs (AMD EPYC).", "B3LYP single point (20 atoms, 8 k-points): 17 s on 32 vCPUs (AMD EPYC).", "Together these used 1.7 vCPU-hours."]}}